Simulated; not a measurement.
{"formula": "La3TaO7", "space_group": "P-1", "property": "pair of antisites", "of": {"defect": "La and Ta on each other's sites", "charge": 0}, "method": {"name": "r²SCAN supercell, relaxed in a fixed cell", "program": "dft", "known_error": "It wasn't checked against measurement; in our tests larger cells changed it by up to 0.52 eV, and may change it by more where the two atoms aren't neighbours or leave their sites."}, "notes": ["Two nearby atoms of unlike elements, from among La and Ta, were exchanged in a supercell of 66 atoms that repeats every 10.0 Å, and all atoms were relaxed in the fixed cell.", "Only the neutral defect was calculated, though in a crystal with a gap a charged one may cost less.", "An element's sites are numbered in the order in which the structure lists them.", "The values leave out spin–orbit coupling.", "The remaining notes are on the crystal's structure and ground state.", "In a wide-gap oxide of Ti, V, Nb, Ta, Mo or W, the gap in r²SCAN is typically 0 to 15% below the measured edge of absorption, by our tests."], "structure": {"cell": {"a": 6.676, "b": 6.736, "c": 7.867, "alpha": 73.07, "beta": 89.94, "gamma": 83.23}, "sites": [["La", "2i", 0.2541, 0.4673, 0.3861], ["La", "2i", 0.2564, 0.4738, 0.8802], ["La", "2i", 0.4563, 0.9923, 0.2507], ["Ta", "1a", 0, 0, 0], ["Ta", "1b", 0, 0, 0.5], ["O", "2i", 0.0602, 0.9839, 0.2545], ["O", "2i", 0.0785, 0.6875, 0.0667], ["O", "2i", 0.079, 0.6864, 0.5893], ["O", "2i", 0.2804, 0.0662, 0.9556], ["O", "2i", 0.2797, 0.068, 0.5109], ["O", "2i", 0.4377, 0.3534, 0.1622], ["O", "2i", 0.4496, 0.3666, 0.6586]], "relaxed_in": "r²SCAN", "starting_structure": "a guess, made by putting other elements into another crystal's structure, and relaxing or resizing it with learned potentials"}, "values": {"energy_to_exchange_two_nearby_atoms_eV": 1.65}, "ground_state": {"method": "r²SCAN", "program": "dft", "energy_above_hull_meV_per_atom": 9, "magnetic_order": "none"}, "notes_on_the_results": {"notes": ["The cheapest pair is La1–Ta2 (3.63 Å), whose exchange takes 1.65 eV.", "The mean distance to the atoms that were nearest to each site goes from 2.45 to 1.94 Å with Ta on La1's site (5 O) and from 2.00 to 2.44 Å with La on Ta2's site (6 O, which end at 2.27 to 2.83 Å). Those atoms are each site's nearest before the swap, and needn't be so afterwards. The distances that shorten by 0.4 Å or more, to under 3.6 Å, are 2 O–Ta from 2.56 to 1.91 Å, 3 O–Ta from 2.38 to 1.95 Å, 1 La–O from 3.42 to 2.50 Å, 1 La–O from 4.34 to 2.88 Å, 3 La–O from 3.42 to 2.97 Å, 1 O–O from 3.12 to 2.62 Å and 9 more, which may include new bonds. In all, 3 O move by 1.0 to 1.2 Å.", "The crystal's gap in r²SCAN is 4.11 eV, and the swap leaves no level deep in it, and no free electrons or holes.", "A learned potential (PET-OMat) gave DFT its first guesses, and found no other low minimum by pushing the atoms around this pair, leaving aside any in which it goes back. Also relaxed: La3–Ta2 (3.63 Å), 0.07 eV higher; La3–Ta1 (3.62 Å) from its first guess, 0.25 eV higher; La3–Ta1 (3.62 Å) from a pushed guess, 0.40 eV higher; La3–Ta2 (4.14 Å) from its first guess, 0.41 eV higher; La3–Ta2 (4.14 Å) from a pushed guess, 0.54 eV higher; La3–Ta1 (4.13 Å), 0.57 eV higher; La2–Ta1 (4.11 Å), 0.64 eV higher; La2–Ta1 (3.68 Å), 0.72 eV higher. Further pairs were relaxed only with that potential, which puts La1–Ta2 (4.12 Å), La2–Ta2 (4.10 Å) and La1–Ta1 (4.15 Å) higher, though it can misrank them.", "The remaining notes are on the crystal's structure and ground state.", "The crystal lies 9 meV per atom above another structure of this formula, one from the Materials Project in space group Cmcm."]}, "run_times": {"this_property": ["The learned potential PET-OMat, relaxations of a supercell with an antisite pair (66 atoms, 10 defect positions): 63 s on 16 vCPUs (Intel Xeon).", "r²SCAN relaxation in a fixed cell, 10 runs (66 atoms, 8 k-points): from 30 s (6 steps) to 44 s (9 steps) on 16 vCPUs (AMD EPYC), summing to 6.2 min.", "r²SCAN single point, 21 runs: from 12 s (22 atoms, 54 k-points) to 45 s (66 atoms, 18 k-points) on 16 vCPUs (AMD EPYC), summing to 12 min.", "r²SCAN single point (22 atoms, 24 k-points): 19 s on 4 vCPUs (AMD EPYC).", "Together these used 5.1 vCPU-hours.", "Its runs, timed or not, include those on the perfect crystal."]}}